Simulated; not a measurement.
{"formula": "La4AgGa", "space_group": "P4/mcc", "property": "optical response and colour of a metal", "method": {"name": "r²SCAN", "program": "dft", "known_error": "In our tests on 21 metals, its reflectance near 633 nm missed the measured one by 4 percentage points in the median, but by 19 to 28 in copper, TiN and AuAl₂, and in an earlier test by 38 in VN."}, "notes": ["The spectrum is that of independent particles, without local fields or spin–orbit coupling. The free electrons' damping isn't calculated, but taken as 0.1 eV. The transitions between bands are smeared by 0.1 eV, and their lifetimes, which would smooth peaks and dips, are left out.", "A reflectance is a flat surface's at normal incidence, and the colour is that of its mirror reflection in daylight. They and ε are means over polarisations. The film is free-standing and has that mean ε, and the sunlight is AM1.5G. The sphere is far smaller than the wavelength, and a value for a range is a mean over photon energy.", "r²SCAN misplaces the f levels of La, so the transitions from or to them are unreliable.", "The lowest plasmon is taken as the first energy at which ε₁ rises through zero with an ε₂ under 2, or under 5 if that zero is sharp. The strongest peak of energy loss can lie far higher. Over 8 eV ε₁ often grazes zero, so the plasmon can be many eV wide, and another zero could have counted. Its energy hasn't been tested against measurement."], "values": {"unscreened_plasma_energy_of_free_electrons_eV": 2.95, "least_unscreened_plasma_energy_over_polarisations_eV": 2.28, "polarisation_of_plasmon_and_onset": "along c", "lowest_plasmon_eV": 9.42, "interband_onset_eV": null, "reflectance_percent": {"450 nm": 68, "550 nm": 70, "633 nm": 69, "650 nm": 69}, "permittivity_at_633_nm": {"ε1": -13, "ε2": 21}, "interband_ε2": {"0.5 eV": 103, "0.75 eV": 72, "1 eV": 52, "1.25 eV": 43, "1.5 eV": 32, "2 eV": 21, "3 eV": 6.8, "5 eV": 4.8}, "plasmonic_quality_−ε1/ε2_at_633_nm": 0.63, "colour_CIELAB": {"L*": 87, "a*": -2, "b*": 2, "C*": 3}, "sunlight_absorbed_by_an_opaque_piece_percent": 30, "daylight_through_a_10_nm_film_percent": 22, "width_of_hyperbolic_range_eV": 0.0, "absorption_of_a_small_sphere_in_water_um2_per_um3": {"400 to 700 nm": 19, "700 to 1350 nm": 3.6}, "mean_interband_ε2_from_800_to_2500_nm": 57}, "structure": {"cell": {"a": 8.035, "c": 5.567}, "sites": [["La", "8m", 0.1637, 0.3477, 0], ["Ag", "2a", 0, 0, 0.25], ["Ga", "2c", 0.5, 0.5, 0.25]], "relaxed_in": "r²SCAN", "starting_structure": "a calculated one from the Alexandria database"}, "ground_state": {"method": "r²SCAN", "program": "dft", "energy_above_hull_meV_per_atom": 68, "magnetic_order": "none"}, "notes_on_the_results": {"notes": ["The free electrons' plasma energy is 2.95 eV (2.3 across c and 4.0 along c). The plasmon is given for light polarised along c, where the crystal conducts best. With the transitions between bands, the lowest plasmon lies at 9.42 eV, where that polarisation's ε₁ rises through zero and ε₂, with the free electrons' part, is 0.70.", "For light polarised along c, the ε₂ of the transitions between bands is already over 1 at 0.3 eV, the lowest energy that is looked at, so no onset is given. A clear window, in which it stays under 1 just above the plasmon, is looked for only where the plasmon lies under 5 eV.", "At 633 nm, depending on the polarisation, it reflects 67% across c and 71% along c, a contrast of 3 points by the unrounded values.", "The absorption of a small sphere of it in water has no strong, clear peak between 0.5 and 5 eV, but rises to 92 μm² per μm³ by 5 eV. The sphere's plasmon needs ε₁ near −3.5 and a small ε₂.", "The remaining notes are on the crystal's structure and ground state.", "Started from a learned potential's guess instead, DFT relaxes the crystal into another form, with space group P4/mcc and 32.06 Å³ per atom, which is 18 meV per atom lower, and which the energy above the hull doesn't count."]}, "run_times": {"this_property": ["r²SCAN single point with independent-particle optics (12 atoms, 160 k-points, 80-point k-mesh for the optics, 272 bands, k·p interpolation between the k-points): 3.3 min on 4 vCPUs (Intel Xeon)."]}}